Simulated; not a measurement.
{"formula": "VMn5Ga2", "space_group": "I4/mmm", "property": "electric field gradients and quadrupole couplings", "method": {"name": "r²SCAN", "program": "dft", "known_error": "In our tests on 74 crystals, none a known magnet or with a U, 83 quadrupole couplings lay typically 10% from the measured ones, but small ones can be far off, and in four salts with nearly degenerate d orbitals Fe's Mössbauer splittings were mostly 1.6 to 3 times too large."}, "notes": ["The gradients are for atoms at rest. Vzz is the tensor's principal value of largest size. A coupling is the size of eQVzz/h, for the isotope's tabulated quadrupole moment Q (Stone, IAEA, INDC(NDS)-0833, 2021). A site's number counts its element's sites in the structure's order.", "The gradients are those of the magnetic state, whose order, uneven filling of the orbitals or slight distortion can give a site a gradient or an asymmetry that the structure's symmetry forbids. Where it makes a site's atoms differ, the largest is given. An NQR line leaves out the hyperfine field of that order, which would split it.", "The remaining notes are on the crystal's structure and ground state.", "r²SCAN can give a metal moments that are too large, or that the real one lacks, and can choose the wrong order.", "r²SCAN's large moments on Mn made several metals' volumes over 5% too large in our tests."], "caution": "Some of these results are doubtful; see the notes after them.", "values": {"sites": {"V": {"Vzz_1e21_V_per_m2": -0.17, "asymmetry": 0.0, "isotope": "51V", "quadrupole_coupling_size_MHz": 0.213, "highest_NQR_line_MHz": 0.046}, "Mn1": {"Vzz_1e21_V_per_m2": 1.45, "asymmetry": 0.0, "isotope": "55Mn", "quadrupole_coupling_size_MHz": 11.5, "highest_NQR_line_MHz": 3.46}, "Mn2": {"Vzz_1e21_V_per_m2": -1.92, "asymmetry": 0.27, "isotope": "55Mn", "quadrupole_coupling_size_MHz": 15.3, "highest_NQR_line_MHz": 4.53}, "Ga": {"Vzz_1e21_V_per_m2": -4.66, "asymmetry": 0.0, "Vzz_axis": "along c (towards a neighbouring V)", "isotope": "69Ga", "quadrupole_coupling_size_MHz": 19.3, "highest_NQR_line_MHz": 9.63}}}, "structure": {"cell": {"a": 4.401, "c": 11.83}, "sites": [["V", "2a", 0, 0, 0], ["Mn", "2b", 0, 0, 0.5], ["Mn", "8g", 0, 0.5, 0.1227], ["Ga", "4e", 0, 0, 0.2484]], "relaxed_in": "r²SCAN", "starting_structure": "a calculated one from the Alexandria database"}, "ground_state": {"method": "r²SCAN", "program": "dft", "energy_above_hull_meV_per_atom": 52, "magnetic_order": "ferrimagnetic"}, "notes_on_the_results": {"notes": ["By Löwdin's projections, Ga's p orbital along the axis of Vzz holds 1.11 electrons, and the two across it 0.88 each on average. These counts move charge from anions to cations, so they compare only between sites with like neighbours, and to about 0.03 electron. In our tests such counts followed large changes of a gradient, but not always those of about 10%.", "At V, Mn1 and Mn2, a coarser mesh of k-points may change the gradient by up to a quarter, or by 0.04 × 10²¹ V/m² where it is small."]}, "run_times": {"this_property": ["r²SCAN single point with electric field gradients, 2 runs (8 atoms, spin-polarised): 35 s (1,600 k-points) and 81 s (4,000 k-points) on 16 vCPUs (AMD EPYC).", "r²SCAN single point (8 atoms, 864 k-points, spin-polarised): 96 s on 4 vCPUs (AMD EPYC).", "Together these used 37 vCPU-minutes."]}}